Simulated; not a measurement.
{"formula": "La4CoRu3Si4", "space_group": "P-4m2", "property": "magnetic ground state among collinear orders", "method": {"name": "r²SCAN", "program": "dft", "known_error": "On metals of V to Ni other than oxides and halides in our tests, it told rightly whether a magnet has a net moment or is an antiferromagnet in 82 of 96, made strong magnets' net moments 14% too large on average, and gave moments to 13 of 22 that have no magnetic order. Its competing phases and elements may have used any of our builds. Put on one zero, their energies agreed within 0.13 meV per atom in nine of ten, but about one magnetic run in fifty ended in another state."}, "notes": ["r²SCAN puts the magnetic metals Cr, Fe and Co too low in energy beside many of their compounds, so one that has been made can seem unstable, most of all where that element is among its competing phases."], "values": {"magnetic_order": "none", "kind_of_order_is_decided_in_this_method": true, "net_moment_μB_per_formula_unit": 0.0}, "structure": {"cell": {"a": 4.18, "c": 14.554}, "sites": [["La", "2g", 0, 0.5, 0.1552], ["La", "2g", 0, 0.5, 0.6574], ["Co", "1a", 0, 0, 0], ["Ru", "1b", 0.5, 0.5, 0], ["Ru", "1c", 0.5, 0.5, 0.5], ["Ru", "1d", 0, 0, 0.5], ["Si", "2g", 0, 0.5, 0.4187], ["Si", "2g", 0, 0.5, 0.9183]], "relaxed_in": "r²SCAN", "starting_structure": "a calculated one, made by putting other elements into a structure from the Materials Project or the Crystallography Open Database and relaxing it with the learned potential PET-OMat"}, "ground_state": {"method": "r²SCAN", "program": "dft", "energy_above_hull_meV_per_atom": 14}, "notes_on_the_results": {"notes": ["No lower state came from starting with parallel or opposed spins. The relaxation ended with a net 0.23 μB in its cell of 12 atoms, which counts as only a trace, so the final run had no spin."]}}